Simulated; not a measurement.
{"material": "amorphous SiO₂/largely crystalline HfO₂ with an oxide layer of 50% Ce and 50% Cs, at 3.6×10¹⁴ cations/cm²", "family": "thinner and thicker dipole layers between amorphous silica and largely crystalline hafnia", "design": {"dopant": "Ce", "codopant": "Cs", "share": 50, "cations": 4}, "added_cations_1e14_per_cm2": {"Ce": 1.81, "Cs": 1.81}, "method": "Learned potentials made this structure. NEP89 quenched the two films, and PET-MAD relaxed them, and then, with every mass set to 25 u, melted the middle of the stack at 5000 K, held it at 3200 K for 4.5 ps, cooled it to 1400 K in 9 ps and then to 100 K, and relaxed it. r²SCAN at 500 eV (PAW, Γ point, dipole correction) then relaxed it for up to 12 steps, towards 0.12 eV/Å. Atoms tagged 0 stayed where the potentials put them, and those tagged 2 moved as one body. The undoped stacks' and crystalline oxides' values were calculated beforehand in the DFT code, with the same PAW files. A threshold shift is the vacuum step of a blank, which is the same stack with a layer of HfO₂, less this stack's. The blank's layer has as many cations as this one. What HSE06 adds to the blank is taken from a blank with eight. No cell was tested for whether bonds still join the silica to the hafnia.", "check_against_measurements": "At this dose the method failed its check. With La, Al and Y, mean shifts from the blank were 0.165 V off, where predicting no shift gives 0.166, though the three came out in the measured order. From the stack with no layer, which wasn't the check's zero, they were 0.05 V off. The measured values were interpolated or scaled from other doses, and the other elements and quantities are unchecked at this one. No measured shift was compared for Ce. No measured shift was compared for Cs.", "limits": "There is no silicon channel, gate metal or fixed charge, and the layer was put at the interface by hand. The potentials have no explicit long-range electrostatics. PET-MAD's energies favour large dipoles more than r²SCAN's do, so it probably exaggerates differences between layers. The slab's free faces can set its gap. The melt's height is fixed by an assumed volume for each oxide, which the added thickness mostly repeats.", "note": "This is one small glass. Its step scatters from glass to glass by 0.6 to 1.2 V, depending on the layer, so only the mean of many is a prediction. A state's shares are as the DFT code divides it among the atoms, and another division would give other shares.", "zero_of_the_shifts": "The blank only adds HfO₂ to HfO₂, which should shift nothing, yet its vacuum step lies 0.21 ± 0.05 V from that of the stack with no layer, for an unknown cause. So the zero of these shifts is unsure by about that much, and those from the blank were mostly more negative than the measured ones.", "threshold_shift_of_all_cells_V": {"mean": -0.886, "standard_error": 0.075, "cells": 119, "mean_from_the_stack_with_no_layer": -0.658}, "r2SCAN": {"vacuum_step_hafnia_less_silica_eV": -0.687, "slab_gap_eV": 1.141, "highest_filled_state_shares": {"O": 0.96, "Si": 0.0, "Hf": 0.04, "Ce": 0.0, "Cs": 0.0}, "lowest_empty_state_shares": {"O": 0.03, "Si": 0.0, "Hf": 0.0, "Ce": 0.97, "Cs": 0.0}, "threshold_shift_V": 0.362, "largest_force_left_eV_per_angstrom": 0.117, "dopants": {"Ce": {"effective_coordination_number": 4.58, "oxygen_bond_angstrom": 2.216, "share_of_its_oxygens_on_Si": 0.7, "share_of_its_oxygens_on_Hf": 0.3}, "Cs": {"effective_coordination_number": 8.42, "oxygen_bond_angstrom": 3.372, "share_of_its_oxygens_on_Si": 0.8, "share_of_its_oxygens_on_Hf": 0.3}}, "Si_O_Si_bridges": 43, "oxygens_on_one_Si": 11, "O_O_bonds": 0}, "structure_from_the_learned_potentials": {"cell_angstrom": [10.5, 10.5, 29.0], "elements": "O Si O O O O Si O O O Si O O O Si O O Si O Si O Si O O O Si O Si Si O Si Si O O O O Si O O O O O Si O O O O O Si Si Si Si O O O O O O O O Si O O Si Si Si O O Si O Si O Hf O O O Hf Hf Hf O O O Hf Hf O O O Hf Hf O O Hf O O O O Hf O O Hf Hf Hf O O O O O O Hf O Hf O O O O O Hf O Hf Hf O Hf O Hf O O O O O O Hf O Hf O O O O O Hf Hf O O O O O Ce O O Ce O Cs O Cs", "tags": "101011110110010110111010100010111101110000100001001010100100000101101100222222211122122112121111122112221122211121212121212121212211221212111211111111111", "positions_angstrom": [[7.421, 0.23, 11.26], [9.276, 6.598, 9.076], [2.529, 0.712, 11.433], [2.996, 5.014, 5.359], [4.862, 3.766, 12.255], [8.902, 4.108, 14.228], [10.438, 10.476, 14.192], [1.471, 0.02, 13.633], [1.563, 6.036, 7.09], [8.628, 6.428, 10.523], [2.997, 0.535, 13.238], [9.256, 2.443, 7.644], [2.486, 1.594, 9.084], [8.874, 3.2, 16.914], [8.118, 1.306, 7.533], [9.982, 0.819, 10.572], [5.762, 8.771, 14.486], [5.619, 5.34, 8.63], [4.997, 1.114, 10.332], [3.471, 0.628, 10.122], [6.838, 2.842, 10.865], [3.418, 9.474, 7.613], [9.77, 3.82, 11.727], [8.483, 7.932, 8.558], [2.254, 3.967, 11.837], [4.455, 5.193, 6.062], [5.246, 6.572, 5.7], [1.819, 4.564, 6.427], [3.392, 3.615, 12.932], [4.248, 5.209, 7.72], [4.892, 5.214, 14.876], [9.016, 10.429, 11.514], [7.514, 6.87, 15.069], [6.385, 0.779, 14.284], [0.328, 7.123, 9.023], [7.22, 7.73, 12.539], [5.172, 10.238, 14.088], [5.271, 6.339, 13.705], [0.644, 3.569, 8.931], [4.739, 2.2, 7.776], [10.146, 8.079, 6.649], [4.772, 8.794, 7.038], [8.898, 4.717, 12.743], [6.522, 4.073, 8.111], [7.016, 1.912, 6.499], [3.622, 9.763, 9.216], [6.17, 6.789, 8.158], [3.758, 0.116, 14.808], [5.922, 2.996, 7.02], [5.887, 7.631, 6.785], [6.61, 1.328, 10.377], [8.675, 8.676, 7.132], [4.37, 10.186, 12.626], [8.685, 10.321, 7.181], [4.628, 6.054, 16.224], [0.257, 4.085, 6.324], [2.465, 3.141, 6.948], [7.324, 4.88, 12.272], [2.119, 8.528, 7.466], [7.323, 1.287, 8.947], [10.026, 3.853, 7.777], [3.101, 0.407, 6.88], [5.366, 3.873, 5.76], [8.656, 7.372, 11.863], [0.922, 7.451, 7.529], [6.154, 4.18, 11.42], [9.428, 6.314, 12.854], [9.201, 5.213, 8.177], [6.446, 7.42, 13.935], [5.56, 5.203, 10.236], [3.167, 1.871, 7.628], [7.318, 8.254, 6.295], [9.615, 2.488, 22.111], [8.26, 9.492, 23.572], [3.009, 5.988, 23.582], [8.259, 5.988, 23.573], [9.627, 5.987, 22.104], [6.958, 4.236, 23.21], [9.627, 9.49, 22.103], [9.484, 5.788, 19.897], [3.514, 4.579, 14.253], [2.415, 9.622, 18.955], [1.713, 7.738, 23.211], [6.964, 7.739, 23.203], [1.865, 6.992, 18.578], [8.201, 0.752, 21.621], [5.81, 2.49, 23.639], [10.401, 2.77, 18.194], [6.562, 8.032, 19.75], [2.951, 4.231, 21.63], [1.004, 4.491, 18.285], [1.705, 0.74, 23.218], [7.053, 4.91, 17.71], [10.326, 8.322, 17.458], [6.377, 1.241, 17.409], [3.888, 5.82, 19.92], [8.965, 9.623, 18.467], [0.557, 2.488, 23.641], [5.48, 4.236, 21.826], [5.192, 5.586, 18.115], [2.875, 3.871, 19.455], [4.375, 5.989, 22.109], [0.231, 4.236, 21.828], [5.819, 5.994, 23.631], [9.984, 0.974, 15.367], [1.637, 2.231, 19.316], [2.964, 7.741, 21.627], [5.479, 0.742, 21.827], [4.363, 2.49, 22.118], [9.461, 2.934, 19.846], [1.216, 0.33, 19.773], [8.191, 9.704, 16.509], [5.82, 9.487, 23.633], [7.231, 10.034, 19.464], [5.49, 7.74, 21.815], [4.233, 2.37, 20.017], [6.958, 0.741, 23.21], [6.851, 2.712, 19.727], [4.374, 9.49, 22.111], [9.09, 8.015, 15.907], [3.001, 2.491, 23.599], [3.312, 7.908, 19.498], [8.202, 4.23, 21.622], [7.834, 4.407, 19.595], [0.568, 5.992, 23.635], [10.153, 9.502, 20.088], [3.009, 9.492, 23.583], [10.362, 0.724, 18.233], [0.231, 0.743, 21.828], [2.95, 0.752, 21.632], [8.017, 4.797, 15.88], [5.028, 7.628, 18.4], [1.706, 4.236, 23.218], [8.252, 2.49, 23.59], [8.062, 7.789, 18.482], [0.242, 7.739, 21.818], [6.527, 5.96, 19.923], [8.215, 7.741, 21.617], [5.867, 1.143, 19.318], [0.04, 6.372, 18.318], [4.786, 9.413, 20.095], [0.567, 9.486, 23.634], [4.019, 4.025, 17.939], [10.197, 8.883, 14.561], [9.317, 8.797, 11.448], [7.782, 1.3, 15.801], [3.122, 2.135, 13.462], [9.569, 6.042, 16.523], [0.76, 2.602, 10.814], [6.191, 4.268, 15.126], [2.576, 8.259, 15.874], [9.344, 0.357, 13.039], [2.885, 7.052, 11.334]]}, "structure_after_r2SCAN": {"cell_angstrom": [10.5, 10.5, 29.0], "elements": "O Si O O O O Si O O O Si O O O Si O O Si O Si O Si O O O Si O Si Si O Si Si O O O O Si O O O O O Si O O O O O Si Si Si Si O O O O O O O O Si O O Si Si Si O O Si O Si O Hf O O O Hf Hf Hf O O O Hf Hf O O O Hf Hf O O Hf O O O O Hf O O Hf Hf Hf O O O O O O Hf O Hf O O O O O Hf O Hf Hf O Hf O Hf O O O O O O Hf O Hf O O O O O Hf Hf O O O O O Ce O O Ce O Cs O Cs", "tags": "101011110110010110111010100010111101110000100001001010100100000101101100222222211122122112121111122112221122211121212121212121212211221212111211111111111", "positions_angstrom": [[7.362, 0.19, 11.242], [9.276, 6.598, 9.076], [2.459, 0.679, 11.414], [2.996, 5.014, 5.359], [4.808, 3.741, 12.23], [8.814, 4.129, 14.307], [10.31, 10.465, 14.223], [1.336, 0.038, 13.624], [1.563, 6.036, 7.09], [8.61, 6.408, 10.511], [2.89, 0.477, 13.234], [9.256, 2.443, 7.644], [2.486, 1.594, 9.084], [8.676, 3.166, 16.946], [8.118, 1.306, 7.533], [9.928, 0.788, 10.595], [5.638, 8.702, 14.463], [5.619, 5.34, 8.63], [4.963, 1.114, 10.345], [3.439, 0.618, 10.127], [6.812, 2.822, 10.864], [3.418, 9.474, 7.613], [9.74, 3.778, 11.818], [8.483, 7.932, 8.558], [2.204, 3.927, 11.853], [4.455, 5.193, 6.062], [5.246, 6.572, 5.7], [1.819, 4.564, 6.427], [3.355, 3.563, 12.933], [4.248, 5.209, 7.72], [4.806, 5.168, 14.901], [8.952, 10.39, 11.521], [7.403, 6.854, 15.083], [6.235, 0.722, 14.289], [0.328, 7.123, 9.023], [7.144, 7.671, 12.536], [5.045, 10.162, 14.079], [5.192, 6.266, 13.703], [0.644, 3.569, 8.931], [4.739, 2.2, 7.776], [10.146, 8.079, 6.649], [4.772, 8.794, 7.038], [8.846, 4.691, 12.809], [6.522, 4.073, 8.111], [7.016, 1.912, 6.499], [3.622, 9.763, 9.216], [6.17, 6.789, 8.158], [3.629, 0.041, 14.797], [5.922, 2.996, 7.02], [5.887, 7.631, 6.785], [6.58, 1.313, 10.368], [8.675, 8.676, 7.132], [4.244, 10.099, 12.619], [8.685, 10.321, 7.181], [4.516, 6.022, 16.235], [0.257, 4.085, 6.324], [2.465, 3.141, 6.948], [7.285, 4.846, 12.29], [2.119, 8.528, 7.466], [7.323, 1.287, 8.947], [10.026, 3.853, 7.777], [3.101, 0.407, 6.88], [5.366, 3.873, 5.76], [8.591, 7.331, 11.869], [0.922, 7.451, 7.529], [6.121, 4.155, 11.424], [9.377, 6.289, 12.859], [9.201, 5.213, 8.177], [6.352, 7.362, 13.927], [5.555, 5.192, 10.236], [3.167, 1.871, 7.628], [7.318, 8.254, 6.295], [9.326, 2.507, 22.187], [7.971, 9.511, 23.648], [2.721, 6.007, 23.658], [7.971, 6.006, 23.649], [9.339, 6.006, 22.181], [6.67, 4.254, 23.287], [9.339, 9.508, 22.179], [9.229, 5.81, 19.975], [3.448, 4.503, 14.268], [2.137, 9.645, 19.097], [1.424, 7.756, 23.288], [6.676, 7.757, 23.279], [1.624, 7.026, 18.644], [7.913, 0.771, 21.697], [5.521, 2.509, 23.716], [10.194, 2.786, 18.262], [6.315, 8.049, 19.825], [2.663, 4.249, 21.706], [0.763, 4.529, 18.392], [1.416, 0.759, 23.295], [6.851, 4.912, 17.759], [10.088, 8.356, 17.546], [6.198, 1.227, 17.492], [3.637, 5.839, 19.989], [8.71, 9.652, 18.538], [0.269, 2.507, 23.717], [5.192, 4.255, 21.903], [4.981, 5.608, 18.167], [2.644, 3.895, 19.519], [4.087, 6.007, 22.185], [-0.057, 4.254, 21.904], [5.531, 6.012, 23.707], [9.826, 0.956, 15.392], [1.419, 2.235, 19.337], [2.675, 7.759, 21.703], [5.191, 0.761, 21.903], [4.075, 2.508, 22.194], [9.218, 2.965, 19.891], [0.944, 0.369, 19.879], [8.0, 9.713, 16.532], [5.532, 9.506, 23.709], [6.982, 10.044, 19.544], [5.202, 7.759, 21.891], [3.975, 2.381, 20.086], [6.67, 0.76, 23.286], [6.587, 2.72, 19.808], [4.086, 9.509, 22.187], [8.93, 8.04, 15.962], [2.712, 2.51, 23.676], [3.062, 7.92, 19.585], [7.914, 4.248, 21.699], [7.586, 4.41, 19.672], [0.28, 6.011, 23.712], [9.879, 9.524, 20.165], [2.72, 9.51, 23.659], [10.09, 0.747, 18.311], [-0.057, 0.761, 21.904], [2.662, 0.771, 21.708], [7.883, 4.797, 15.959], [4.77, 7.64, 18.461], [1.418, 4.254, 23.294], [7.963, 2.509, 23.666], [7.803, 7.816, 18.535], [-0.046, 7.758, 21.894], [6.278, 5.971, 19.972], [7.926, 7.759, 21.694], [5.614, 1.148, 19.403], [-0.197, 6.402, 18.416], [4.533, 9.432, 20.17], [0.279, 9.504, 23.71], [3.781, 4.071, 18.002], [10.079, 8.876, 14.614], [9.249, 8.761, 11.464], [7.586, 1.293, 15.859], [3.089, 2.075, 13.437], [9.389, 6.067, 16.607], [0.715, 2.576, 10.839], [6.096, 4.218, 15.149], [2.419, 8.259, 15.975], [9.24, 0.327, 13.046], [2.751, 7.017, 11.429]]}, "run_times": ["melt and quench of 2 cells with the learned potential PET-MAD, 64 runs (153 atoms): 3,071 to 5,132 s each on 4 vCPUs (AMD EPYC, Intel Xeon).", "r²SCAN relaxation, 125 runs (153 atoms): 310 to 4,930 s each on 16 vCPUs (AMD EPYC, Intel Xeon).", "HSE06 single point, 4 runs (153 atoms): 398 to 984 s each on 16 vCPUs (AMD EPYC, Intel Xeon).", "r²SCAN relaxation, with no result as it passed its time limit: 21,604 s on 16 vCPUs (AMD EPYC)."]}